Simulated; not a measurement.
{"formula": "TlInS2", "space_group": "P6_3/mmc", "property": "relaxed structure and formation energy", "method": {"name": "r²SCAN", "program": "our DFT code", "known_error": "On compounds other than oxides and halides in our tests, it missed measured formation enthalpies by 0.06 eV per atom and volumes by 1.6% on average. Its competing phases and elements may have used any of our builds. Put on one zero, their energies agreed within 0.13 meV per atom in nine of ten, but about one magnetic run in fifty ended in another state."}, "notes": ["A learned potential took the relaxation's first steps, and DFT finished it. No distortion of lower symmetry was looked for, except any that an order of spins or orbitals brings, so the crystal may be unstable against one.", "The values with spin–orbit coupling rest on a further run, with no atom moved. All the others leave it out. In our tests on six compounds, our DFT code and VASP differed by 0.01 eV per atom on average in the coupling's effect on the formation energy.", "The hull is built from a list of measured and predicted phases of these elements, in the same method. Most of those were relaxed by a learned potential and then loosely by DFT, which in a few left the potential's cell as it was.", "Without spin–orbit coupling, which lowers free atoms of Tl, Pb, Bi and Po, the cohesive energy is too high.", "The measured crystal that matches it was made under high pressure, and may be only metastable at normal pressure.", "The formation energy is relative to hcp Tl, tetragonal In and orthorhombic S₈.", "With spin–orbit coupling a gap in r²SCAN is usually too narrow, so it needn't be nearer the real one than the gap without."], "caution": "Some of these results are doubtful; see the notes after them.", "structure": {"cell": {"a": 3.862, "c": 14.964}, "sites": [["Tl", "2c", "1/3", "2/3", 0.25], ["In", "2a", 0, 0, 0], ["S", "4f", "1/3", "2/3", 0.5961]], "relaxed_in": "r²SCAN", "before_relaxation": {"source": "a measured one from the Crystallography Open Database", "space_group": "P6_3/mmc", "cell": {"a": 3.83, "c": 14.88}, "sites": [["Tl", "2c", "1/3", "2/3", 0.25], ["In", "2a", 0, 0, 0], ["S", "4f", "1/3", "2/3", 0.595]]}}, "values": {"formation_energy_eV_per_atom": -0.702, "energy_above_hull_meV_per_atom": 0, "cohesive_energy_eV_per_atom": 3.3, "band_gap_eV": 0.67, "gap_is_direct": false, "least_direct_gap_eV": 1.72, "density_g_per_cm3": 6.59, "volume_Å3_per_atom": 24.16, "magnetic_order": "none", "formation_energy_with_spin_orbit_eV_per_atom": -0.665, "band_gap_with_spin_orbit_eV": 0.53, "least_direct_gap_with_spin_orbit_eV": 1.62, "dimensions_of_bonding": 3, "is_polar": false, "nearest_neighbours_Å": {"In–S": 2.65, "Tl–S": 3.21}, "neighbours": {"Tl": "6 S at 3.21 Å [TlS₆ trigonal prism]", "In": "6 S at 2.65 Å [InS₆ octahedron, angles 87 to 93°]", "S": "3 In at 2.65 Å and 3 Tl at 3.21 Å"}, "shortest_distances_of_other_pairs_Å": {"Tl–Tl": 3.86, "In–In": 3.86}, "lowest_mixture_of_other_formulas": [{"formula": "TlIn3S5", "space_group": "C2/m", "share_of_atoms": 0.562, "formation_energy_eV_per_atom": -0.745, "structure_is_from": "the Materials Project"}, {"formula": "Tl3InS3", "space_group": "P2_1/m", "share_of_atoms": 0.438, "formation_energy_eV_per_atom": -0.599, "structure_is_by_analogy": true}], "energy_above_that_mixture_meV_per_atom": -21}, "measured": ["Measured at an unlisted temperature: a = 3.830 Å and c = 14.880 Å (Zeitschrift für Naturforschung B 29, 181, 1974; COD 7222901). That crystal was made under high pressure. The relaxed volume is 2.2% larger. In the measured cell, the relaxed fractional coordinates put every atom within 0.02 Å of its measured place.", "Measured on TlInS2 (layered, C2/c): band gap 2.28 eV (fundamental absorption edge).", "Measured on TlInS2 (C2/c): band gap 2.2 eV (indirect).", "Measured on TlInS2 (monoclinic layered, C2/c): smallest direct gap 2.28 eV (300 K, optical measurements).", "Measured on TlInS2 (layered, C2/c): smallest direct gap 2.58 eV (10 K, absorption and reflection spectroscopy).", "Measured: volume 23.43 Å³/atom (diffraction).", "Measured: volume 23.63 Å³/atom (diffraction)."], "notes_on_the_results": {"notes": ["With a gap as narrow as this crystal's, r²SCAN can put the wrong valley lowest, as it does in Ge.", "Through its 6 S, Tl shares edges with 6 Tl and 6 In, and corners with 6 In. Through its 6 S, In shares edges with 6 Tl and 6 In, and corners with 6 Tl.", "Another structure of this formula, a measured one (COD 7222900) in space group R-3m, lies 2 meV per atom above the crystal, which counts as a tie, and has nearly the same volume.", "The relaxed crystal is itself among the listed phases, one from the Materials Project, and the Materials Project or the COD lists a sample in its space group.", "No moments survive from a start with parallel spins.", "The band gap is indirect, from Γ to K. The least direct gap lies at Γ.", "Without spin–orbit coupling, a narrow gap in r²SCAN of a compound of Sb, Te, Hg or Tl can be too wide as well as too narrow."]}, "run_times": {"relaxation_and_ground_state": ["Our DFT code, r²SCAN single point, 2 runs (8 atoms): 5 s (72 k-points, spin-polarised) and 8 s (98 k-points) on 4 vCPUs.", "Our DFT code, r²SCAN relaxation, 2 runs (8 atoms): 6 s (300 k-points, 2 steps) and 7 s (128 k-points, 5 steps) on 4 vCPUs.", "Our DFT code, r²SCAN single point with band energies, 3 runs (8 atoms, 192 k-points): from 9 s (bands at 24 k-points) to 16 s (bands at 79 k-points) on 4 vCPUs (AMD EPYC), summing to 34 s.", "Our DFT code, r²SCAN+SOC single point with band energies (8 atoms, 98 k-points, bands at 10 k-points): 18 s on 4 vCPUs (AMD EPYC).", "Our DFT code, r²SCAN+SOC single point with band energies (8 atoms, 98 k-points, with a search for the band edges over many further k-points): 7 s on 16 vCPUs (AMD EPYC).", "Together these used 7.1 vCPU-minutes."]}}